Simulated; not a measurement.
{"formula": "Cu2MgSiS4", "space_group": "Pmn2_1", "property": "relaxed structure and ground state", "method": {"name": "PBE", "program": "VASP 6.6.1", "in_general": "The crystal is relaxed with density functional theory in VASP, a plane-wave PAW code, using PBE, a GGA functional, with spin. DFT starts from a learned potential's guess (PET-MAD or PET-OMat) where that lies near the starting structure, and from the starting structure too where the guess goes far. A few collinear magnetic orders are tried wherever a moment survives, and the relaxation keeps the starting symmetry unless such an order lowers it. All this is at 0 K, for perfectly ordered crystals, without zero-point energy, spin–orbit coupling, a Hubbard U or long-range dispersion forces. VASP gives the energies, forces and stresses, and our own optimiser moves the atoms and the cell, with the stress corrected for the finite cutoff."}, "values": {"volume_Å3_per_atom": 19.08, "density_g_per_cm3": 3.35, "formation_energy_eV_per_atom": -0.712, "band_gap_eV": 1.62, "least_direct_gap_eV": 1.62, "magnetic_order": "none"}, "structure": {"cell": {"a": 7.603, "b": 6.458, "c": 6.217}, "sites": [["Cu", "4b", 0.2479, 0.1771, 0], ["Mg", "2a", 0, 0.3457, 0.4895], ["Si", "2a", 0, 0.6777, 0.9916], ["S", "2a", 0, 0.3583, 0.8892], ["S", "2a", 0, 0.6961, 0.3387], ["S", "4b", 0.2286, 0.8378, 0.8694]], "relaxed_in": "PBE", "starting_structure": "a measured one from the Crystallography Open Database", "before_relaxation": {"space_group": "Pmn2_1", "cell": {"a": 7.563, "b": 6.448, "c": 6.179}, "sites": [["Cu", "4b", 0.2474, 0.1775, 0], ["Mg", "2a", 0, 0.3456, 0.4927], ["Si", "2a", 0, 0.6773, 0.9934], ["S", "2a", 0, 0.3632, 0.8857], ["S", "2a", 0, 0.6917, 0.3361], ["S", "4b", 0.2286, 0.8357, 0.8725]]}}, "measured": ["Measured at an unlisted temperature: a = 7.563 Å, b = 6.448 Å and c = 6.179 Å (Liu et al., Journal of Solid State Chemistry, 2013; COD 1562593). The relaxed volume is 1.3% larger. In the measured cell, the relaxed fractional coordinates put every atom within 0.05 Å of its measured place."], "notes_on_the_results": {"notes": ["Relaxed Cu₂MgSiS₄: space group Pmn2_1, 16 atoms in the primitive cell, 19.08 Å³ per atom, 3.35 g/cm³", "Neighbours: Cu has 4 S (2 at 2.31, 1 at 2.32 and 1 at 2.34 Å) [CuS₄ tetrahedron, angles 103 to 112°]. Mg has 4 S (1 at 2.45 and 3 at 2.49 Å) [MgS₄ tetrahedron]. Si has 4 S at 2.16 Å [SiS₄ tetrahedron]. S1 has 1 Si at 2.16 Å, 2 Cu at 2.32 Å and 1 Mg at 2.49 Å. S2 has 1 Si at 2.16 Å, 2 Cu at 2.31 Å and 1 Mg at 2.45 Å. S3 has 1 Si at 2.16 Å, 2 Cu at 2.31 and 2.34 Å and 1 Mg at 2.49 Å. The shortest Cu–Mg distance is 3.63 Å, Cu–Si 3.73 Å, Mg–Si 3.77 Å and Cu–Cu 3.77 Å.", "Formation energy: −0.712 eV per atom, from fcc Cu (space group Fm-3m), hcp Mg (space group P6_3/mmc), Si (space group Fd-3m) and orthorhombic S₈ (space group Fddd).", "Magnetism: no moments survive from a start with parallel spins.", "Band gap (PBE): 1.62 eV, direct, at Γ."]}, "run_times": {"this_calculation": ["VASP, PBE single point, 2 runs (16 atoms): 41 s (3×3×3 k-mesh, spin-polarised, light settings) and 62 s (72 k-points) on 32 vCPUs (AMD EPYC).", "The learned potential PET-OMat, finite-difference Hessian to precondition DFT's relaxation (16 atoms): 12 s on 4 vCPUs (AMD EPYC).", "VASP, PBE relaxation (16 atoms, 3×3×3 k-mesh, 2 steps): 44 s on 32 vCPUs (AMD EPYC).", "VASP, PBE single point with band energies (16 atoms, 36 k-points, bands at 76 k-points): 69 s on 32 vCPUs (AMD EPYC).", "Together these used 1.9 vCPU-hours."]}}